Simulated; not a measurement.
{"material": "amorphous SiO₂/largely crystalline HfO₂ with an oxide layer of 50% Lu and 50% Sr", "family": "dipole layers between amorphous silica and largely crystalline hafnia", "design": {"dopant": "Sr", "codopant": "Lu", "share": 50}, "added_cations_1e14_per_cm2": {"Lu": 3.63, "Sr": 3.63}, "method": "Learned potentials made this structure. NEP89 quenched the two films, and PET-MAD relaxed them, and then, with every mass set to 25 u, melted the middle of the stack at 5000 K, held it at 3200 K for 4.5 ps, cooled it to 1400 K in 9 ps and then to 100 K, and relaxed it. r²SCAN at 500 eV (PAW, Γ point, dipole correction) then relaxed it for up to 12 steps, towards 0.12 eV/Å. Atoms tagged 0 stayed where the potentials put them, and those tagged 2 moved as one body. The undoped stacks' and crystalline oxides' values were calculated beforehand in the DFT code, with the same PAW files. A threshold shift is the vacuum step of a blank, which is the same stack with a layer of HfO₂, less this stack's.", "check_against_measurements": "This method missed its check: for six elements, differences between mean shifts were 0.32 V off, where 0.25 was allowed and predicting no change gives 0.44. That supports a large change's direction, and not its size. The other quantities are unchecked. No measured shift was compared for Lu. Measured with Sr alone, in other stacks: the most negative of five caps of unknown dose (Kirsch et al., Applied Physics Letters, 2008), whose shifts were 0.25 to 0.6 V in size (Sivasubramani et al., VLSI Symposium 2007).", "limits": "There is no silicon channel, gate metal or fixed charge, and the layer was put at the interface by hand. The potentials have no explicit long-range electrostatics. PET-MAD's energies favour large dipoles more than r²SCAN's do, so it probably exaggerates differences between layers. The slab's free faces can set its gap. The melt's height is fixed by an assumed volume for each oxide, which the added thickness mostly repeats.", "note": "This is one small glass. Its step scatters from glass to glass by 0.6 to 1.2 V, depending on the layer, so only the mean of many is a prediction. A state's shares are as the DFT code divides it among the atoms, and another division would give other shares.", "zero_of_the_shifts": "The blank only adds HfO₂ to HfO₂, which should shift nothing, yet its vacuum step lies 0.26 ± 0.05 V from that of the stack with no layer, for an unknown cause. So the zero of these shifts is unsure by about that much, and those from the blank were mostly more negative than the measured ones.", "threshold_shift_of_all_cells_V": {"mean": -0.801, "standard_error": 0.08, "cells": 128, "mean_from_the_stack_with_no_layer": -0.537}, "r2SCAN": {"vacuum_step_hafnia_less_silica_eV": -1.497, "slab_gap_eV": 3.992, "highest_filled_state_shares": {"O": 0.93, "Si": 0.0, "Hf": 0.03, "Sr": 0.0, "Lu": 0.04}, "lowest_empty_state_shares": {"O": 0.45, "Si": 0.0, "Hf": 0.46, "Sr": 0.05, "Lu": 0.04}, "threshold_shift_V": -0.18, "largest_force_left_eV_per_angstrom": 0.086, "dopants": {"Lu": {"effective_coordination_number": 5.42, "oxygen_bond_angstrom": 2.2, "share_of_its_oxygens_on_Si": 0.24, "share_of_its_oxygens_on_Hf": 0.81}, "Sr": {"effective_coordination_number": 4.76, "oxygen_bond_angstrom": 2.498, "share_of_its_oxygens_on_Si": 0.38, "share_of_its_oxygens_on_Hf": 0.62}}, "Si_O_Si_bridges": 43, "oxygens_on_one_Si": 10, "O_O_bonds": 0}, "structure_from_the_learned_potentials": {"cell_angstrom": [10.5, 10.5, 29.0], "elements": "O O O O Si O O Si Si Si O O Si O O O O Si Si O O O O O Si Si O Si O O O O O Si Si Si O Si Si Si Si O O O O O O Si O O O O O O O O O O Si Si Si O O Si O O Si O O O Si O O O Hf O O Hf O O O Hf O O Hf O Hf Hf O O O O Hf Hf Hf O O O Hf Hf O O O O O O O Hf Hf Hf Hf O O Hf Hf O O O O Hf O O Hf Hf O Hf O Hf O O O Hf O O O O O O Hf O O O O O Sr Sr Lu Sr O Lu O O O O O Lu O O O Lu O Sr", "tags": "010010111110011101101110100110101000000001110010011010100001000001101110212112121222212221121112211222222211111112221111121121121212121222221211111111111111111111", "positions_angstrom": [[6.782, 2.084, 7.457], [8.868, 8.187, 10.842], [2.41, 1.189, 8.254], [6.141, 0.869, 5.217], [0.878, 6.102, 12.146], [6.708, 7.78, 6.486], [4.369, 8.375, 11.418], [0.786, 0.105, 12.205], [10.07, 5.008, 9.72], [6.448, 7.559, 13.785], [2.123, 10.346, 13.101], [4.824, 8.987, 5.338], [7.979, 6.825, 6.904], [1.911, 3.079, 14.916], [4.614, 5.932, 10.137], [0.677, 5.85, 10.559], [10.348, 5.186, 8.139], [2.461, 0.315, 9.647], [8.134, 7.229, 9.765], [9.706, 1.882, 7.86], [1.181, 0.263, 10.644], [7.923, 8.177, 13.406], [8.593, 5.674, 10.06], [5.014, 4.557, 7.654], [4.763, 2.136, 10.469], [10.426, 5.354, 6.524], [1.465, 5.712, 6.072], [9.548, 2.311, 11.237], [2.382, 9.286, 9.11], [2.702, 5.34, 8.35], [10.156, 3.479, 10.263], [10.083, 3.88, 5.967], [8.472, 2.951, 12.215], [9.359, 0.531, 8.694], [7.016, 2.098, 5.844], [4.957, 0.007, 5.945], [5.346, 5.989, 5.396], [6.513, 0.741, 8.314], [1.21, 9.049, 7.978], [5.143, 7.518, 6.005], [9.977, 2.309, 6.313], [6.553, 7.515, 9.936], [10.178, 9.472, 12.606], [0.089, 1.6, 12.412], [9.336, 6.486, 6.028], [7.905, 10.429, 8.333], [3.616, 0.954, 10.568], [2.366, 6.455, 7.223], [0.948, 1.643, 5.978], [5.096, 2.567, 11.975], [5.994, 1.348, 9.728], [7.331, 5.355, 7.093], [9.966, 6.723, 12.726], [8.602, 1.874, 5.504], [4.119, 3.424, 9.692], [1.222, 7.476, 7.768], [6.362, 3.542, 5.444], [3.753, 7.246, 6.869], [2.174, 0.802, 6.658], [5.304, 7.198, 10.931], [5.979, 4.816, 6.374], [10.334, 9.829, 8.253], [5.356, 10.391, 7.543], [4.13, 4.898, 8.971], [1.809, 9.721, 6.63], [3.532, 5.048, 14.348], [1.975, 4.6, 14.291], [3.577, 0.885, 5.838], [9.213, 1.054, 10.238], [6.001, 6.704, 12.39], [9.242, 8.148, 12.43], [8.545, 7.534, 8.223], [7.633, 5.554, 21.956], [9.273, 4.246, 19.715], [2.381, 6.674, 22.253], [2.506, 9.188, 19.772], [8.914, 1.623, 19.812], [9.383, 1.422, 22.254], [3.137, 7.632, 15.352], [7.631, 8.081, 21.764], [2.667, 3.968, 19.33], [4.131, 4.09, 23.353], [4.123, 2.833, 21.77], [5.882, 8.046, 23.716], [2.381, 1.425, 22.254], [0.895, 9.577, 17.901], [5.883, 6.672, 22.248], [4.131, 9.339, 23.351], [2.384, 5.24, 23.783], [1.185, 1.753, 17.87], [3.846, 1.907, 17.83], [0.628, 8.08, 21.767], [5.672, 9.75, 16.372], [0.573, 8.373, 19.551], [4.151, 2.599, 19.676], [5.885, 5.238, 23.776], [0.63, 2.831, 21.772], [0.361, 4.17, 17.731], [6.213, 2.553, 16.463], [5.883, 1.423, 22.253], [9.382, 2.795, 23.724], [2.379, 8.047, 23.722], [5.882, 10.487, 23.779], [2.383, 10.489, 23.78], [4.131, 0.308, 21.961], [7.631, 2.83, 21.769], [4.162, 9.696, 17.765], [4.481, 6.057, 15.956], [7.442, 3.447, 19.819], [2.475, 0.282, 18.404], [4.442, 8.468, 19.54], [2.672, 1.296, 20.142], [6.12, 9.38, 19.774], [0.632, 9.336, 23.351], [7.632, 9.335, 23.349], [9.383, 10.485, 23.781], [5.238, 0.983, 15.438], [2.211, 6.58, 20.09], [5.537, 6.814, 20.166], [9.815, 2.468, 18.093], [7.406, 8.844, 16.748], [7.632, 0.306, 21.962], [1.362, 7.117, 16.199], [7.478, 0.189, 19.303], [9.381, 8.044, 23.719], [0.54, 5.285, 19.447], [7.7, 3.117, 17.865], [7.634, 4.089, 23.349], [5.574, 4.163, 19.554], [9.381, 5.238, 23.778], [7.238, 3.099, 14.964], [0.632, 4.087, 23.356], [4.955, 4.142, 16.622], [5.881, 2.798, 23.721], [9.726, 6.787, 20.139], [0.632, 0.304, 21.961], [0.634, 5.553, 21.962], [2.381, 2.797, 23.726], [9.384, 6.672, 22.249], [4.123, 8.083, 21.767], [9.064, 9.353, 19.047], [4.131, 5.556, 21.962], [0.541, 6.913, 18.109], [4.914, 7.172, 17.759], [7.566, 7.314, 18.887], [6.565, 4.211, 12.925], [9.461, 9.653, 16.752], [3.653, 1.704, 13.67], [2.023, 7.12, 12.525], [2.384, 3.465, 17.11], [0.056, 8.373, 15.557], [1.23, 4.627, 12.825], [2.833, 5.636, 17.188], [6.263, 6.368, 14.88], [6.688, 0.69, 17.552], [3.296, 8.502, 13.246], [5.458, 8.764, 14.324], [9.408, 1.31, 16.53], [6.085, 1.666, 20.101], [4.019, 5.614, 19.104], [0.944, 5.491, 15.185], [9.597, 2.752, 14.443]]}, "structure_after_r2SCAN": {"cell_angstrom": [10.5, 10.5, 29.0], "elements": "O O O O Si O O Si Si Si O O Si O O O O Si Si O O O O O Si Si O Si O O O O O Si Si Si O Si Si Si Si O O O O O O Si O O O O O O O O O O Si Si Si O O Si O O Si O O O Si O O O Hf O O Hf O O O Hf O O Hf O Hf Hf O O O O Hf Hf Hf O O O Hf Hf O O O O O O O Hf Hf Hf Hf O O Hf Hf O O O O Hf O O Hf Hf O Hf O Hf O O O Hf O O O O O O Hf O O O O O Sr Sr Lu Sr O Lu O O O O O Lu O O O Lu O Sr", "tags": "010010111110011101101110100110101000000001110010011010100001000001101110212112121222212221121112211222222211111112221111121121121212121222221211111111111111111111", "positions_angstrom": [[6.782, 2.084, 7.457], [8.84, 8.204, 10.811], [2.41, 1.189, 8.254], [6.141, 0.869, 5.217], [0.91, 6.174, 11.996], [6.708, 7.78, 6.486], [4.381, 8.444, 11.253], [0.783, 0.16, 12.165], [10.043, 5.028, 9.698], [6.501, 7.604, 13.658], [2.126, 10.386, 13.042], [4.824, 8.987, 5.338], [7.979, 6.825, 6.904], [1.996, 3.111, 14.644], [4.634, 5.92, 10.127], [0.639, 5.964, 10.425], [10.348, 5.186, 8.139], [2.47, 0.319, 9.636], [8.122, 7.23, 9.747], [9.706, 1.882, 7.86], [1.176, 0.31, 10.605], [7.98, 8.216, 13.36], [8.551, 5.666, 10.056], [5.014, 4.557, 7.654], [4.765, 2.143, 10.423], [10.426, 5.354, 6.524], [1.465, 5.712, 6.072], [9.566, 2.346, 11.189], [2.382, 9.288, 9.112], [2.702, 5.34, 8.35], [10.2, 3.505, 10.225], [10.083, 3.88, 5.967], [8.491, 3.026, 12.131], [9.359, 0.531, 8.694], [7.016, 2.098, 5.844], [4.957, 0.007, 5.945], [5.346, 5.989, 5.396], [6.513, 0.741, 8.314], [1.21, 9.049, 7.978], [5.143, 7.518, 6.005], [9.977, 2.309, 6.313], [6.54, 7.528, 9.809], [10.184, 9.522, 12.527], [0.098, 1.655, 12.37], [9.336, 6.486, 6.028], [7.905, 10.429, 8.333], [3.623, 0.959, 10.565], [2.366, 6.455, 7.223], [0.948, 1.643, 5.978], [5.14, 2.61, 11.898], [5.997, 1.342, 9.719], [7.331, 5.355, 7.093], [10.009, 6.748, 12.641], [8.602, 1.874, 5.504], [4.097, 3.412, 9.654], [1.222, 7.476, 7.768], [6.362, 3.542, 5.444], [3.753, 7.246, 6.869], [2.174, 0.802, 6.658], [5.31, 7.248, 10.822], [5.979, 4.816, 6.374], [10.334, 9.829, 8.253], [5.356, 10.391, 7.543], [4.13, 4.898, 8.971], [1.809, 9.721, 6.63], [3.602, 5.089, 14.061], [2.053, 4.625, 14.017], [3.577, 0.885, 5.838], [9.206, 1.074, 10.227], [6.044, 6.796, 12.261], [9.284, 8.178, 12.379], [8.545, 7.534, 8.223], [7.732, 5.452, 21.598], [9.421, 4.141, 19.419], [2.48, 6.571, 21.895], [2.569, 9.108, 19.42], [9.005, 1.543, 19.486], [9.482, 1.319, 21.896], [3.172, 7.648, 15.118], [7.73, 7.978, 21.406], [2.776, 3.877, 19.011], [4.23, 3.987, 22.995], [4.222, 2.73, 21.412], [5.981, 7.943, 23.358], [2.48, 1.322, 21.896], [1.015, 9.463, 17.489], [5.982, 6.569, 21.89], [4.23, 9.236, 22.993], [2.483, 5.137, 23.425], [1.278, 1.687, 17.56], [3.932, 1.834, 17.481], [0.728, 7.977, 21.409], [5.782, 9.807, 16.103], [0.63, 8.316, 19.206], [4.258, 2.503, 19.327], [5.984, 5.135, 23.418], [0.729, 2.728, 21.414], [0.441, 4.119, 17.374], [6.265, 2.598, 16.227], [5.982, 1.32, 21.895], [9.482, 2.692, 23.366], [2.478, 7.944, 23.364], [5.981, 10.384, 23.421], [2.482, 10.386, 23.422], [4.23, 0.205, 21.603], [7.73, 2.728, 21.411], [4.262, 9.663, 17.448], [4.492, 6.074, 15.699], [7.557, 3.388, 19.498], [2.558, 0.2, 18.056], [4.525, 8.4, 19.216], [2.79, 1.195, 19.794], [6.218, 9.296, 19.422], [0.731, 9.233, 22.994], [7.732, 9.232, 22.992], [9.482, 10.382, 23.423], [5.364, 1.032, 15.157], [2.312, 6.489, 19.744], [5.643, 6.736, 19.822], [9.926, 2.424, 17.796], [7.493, 8.861, 16.502], [7.732, 0.203, 21.604], [1.381, 7.123, 15.922], [7.581, 0.107, 18.982], [9.48, 7.941, 23.361], [0.642, 5.226, 19.101], [7.831, 3.132, 17.54], [7.733, 3.986, 22.991], [5.686, 4.07, 19.23], [9.48, 5.135, 23.42], [7.256, 3.245, 14.764], [0.732, 3.984, 22.998], [4.929, 4.148, 16.413], [5.98, 2.695, 23.363], [9.807, 6.703, 19.801], [0.732, 0.201, 21.603], [0.733, 5.45, 21.605], [2.48, 2.694, 23.368], [9.483, 6.569, 21.892], [4.222, 7.98, 21.409], [9.205, 9.298, 18.726], [4.23, 5.454, 21.604], [0.562, 6.856, 17.784], [4.952, 7.137, 17.476], [7.66, 7.254, 18.524], [6.576, 4.301, 12.714], [9.56, 9.648, 16.41], [3.704, 1.712, 13.501], [2.047, 7.205, 12.343], [2.486, 3.423, 16.809], [0.053, 8.311, 15.2], [1.313, 4.67, 12.558], [2.844, 5.629, 16.902], [6.313, 6.397, 14.726], [6.794, 0.723, 17.272], [3.328, 8.563, 13.09], [5.5, 8.81, 14.144], [9.501, 1.306, 16.208], [6.19, 1.583, 19.761], [4.13, 5.528, 18.788], [0.993, 5.497, 14.895], [9.638, 2.979, 14.321]]}, "run_times": ["melt and quench of 2 cells with the learned potential PET-MAD, 64 runs (162 atoms): 1,963 to 6,374 s each on 4 vCPUs (AMD EPYC, Intel Xeon).", "r²SCAN relaxation, 128 runs (162 atoms): 132 to 959 s each on 16 vCPUs (AMD EPYC, Intel Xeon).", "HSE06 single point, 4 runs (162 atoms): 443 to 1,154 s each on 16 vCPUs (AMD EPYC, Intel Xeon)."]}